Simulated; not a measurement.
{"formula": "BiMg2O2(PO4)", "space_group": "Pnma", "property": "point defect", "of": {"defect": "Mg on Bi's site"}, "method": {"name": "r²SCAN supercell at one k-point, searched from several starting structures in PBEsol, corrected for its size, and set against HSE06's band edges", "program": "VASP 6.6.1, with our DFT code for the band edges and the permittivity, and pydefect 0.10.1 for the correction", "known_error": "This sort of defect wasn't checked systematically, but donors' levels deeper than 0.1 eV were 0.4 eV from measured ones on average, and anion vacancies' 0.6 eV, and localised holes were up to 0.8 eV too deep; formation energies were 0.5 eV off for Schottky and Frenkel pairs, nearly all in halides, and a like calculation of neutral oxygen vacancies was 0.8 eV off."}, "notes": ["Charges from +1 to −1 were calculated, in a supercell of 80 atoms whose images lie 9.4 Å apart. There, at one mean-value k-point, away from Γ, VASP relaxed eight defect structures with PBEsol, and then, with r²SCAN, the best at each charge that the defect held. A relaxation stops, often at its first step in the second functional, once it is predicted to gain under 4 meV more in the first or 8 meV in the second, and that gain is counted. One that runs out of steps may have up to 50 meV left. The size correction (after Kumagai and Oba) uses a static permittivity of 7.6 to 16.2 by axis.", "This Mg has no valence electron left to give once the defect's charge is −1, so at +1 the further holes are on the host's atoms. Only the nearest neighbours are listed, so longer bonds may be left out. In such a compound of Bi, HSE06's gap may be too wide as well as too narrow, and the levels' depths err with it. The edges' error also passes into the formation energies of charged states, and of those with a shallow or localised carrier.", "The remaining notes are on the crystal's structure and ground state.", "With spin–orbit coupling a gap in r²SCAN is usually too narrow, so it needn't be nearer the real one than the gap without."], "caution": "Some of these results are doubtful; see the notes after them.", "structure": {"cell": {"a": 11.901, "b": 5.286, "c": 7.808}, "sites": [["Bi", "4c", 0.0971, 0.25, 0.0088], ["Mg", "4c", 0.4011, 0.25, 0.1906], ["Mg", "4c", 0.4058, 0.25, 0.7984], ["P", "4c", 0.1983, 0.25, 0.4823], ["O", "4c", 0.2551, 0.25, 0.3068], ["O", "4c", 0.284, 0.25, 0.6274], ["O", "8d", 0.0045, 0.5019, 0.8281], ["O", "8d", 0.1245, 0.0077, 0.4946]], "relaxed_in": "r²SCAN", "starting_structure": "a calculated one from the Materials Project"}, "values": {"host_band_gap_eV": 5.08, "stable_charges": [1, 0, -1], "transition_levels": [{"charges": "+1/0", "above_valence_band_eV": null, "below_conduction_band_eV": null}, {"charges": "0/-1", "above_valence_band_eV": 1.52, "below_conduction_band_eV": 3.57, "kind": "hole localised at the defect"}], "formation_energy_with_fermi_level_at_valence_band_top_eV": {"+1": 2.21, "0": 2.21, "-1": 3.73}, "formation_energy_with_fermi_level_in_mid_gap_eV": 1.19, "growth_for_these_energies": {"favours_the_defect": "most", "chemical_potentials_from_elements_at_0_K_eV": {"Mg": -4.85, "Bi": -1.78}, "in_equilibrium_with": ["O₂ gas at 1000 K and 1 bar", "solid MgO from the Materials Project", "solid Mg₃(PO₄)₂ from the Materials Project"]}, "opposite_growth": {"chemical_potentials_from_elements_at_0_K_eV": {"Mg": -3.86, "Bi": 0.0}, "in_equilibrium_with": ["elemental Bi", "solid BiMgO(PO₄) (structure by analogy)", "solid Bi₂₄O₃₃(PO₄)₂ (structure by analogy)"], "adds_to_formation_energy_eV": 0.79}, "unpaired_electrons": {"+1": 0, "0": 1, "-1": 0}, "capture_of_a_carrier": {"charge_before": 0, "captures": "electron", "zero_phonon_line_eV": 3.57, "relaxation_energy_eV": 1.11, "mean_phonon_energy_meV": 59, "huang_rhys_factor": 18.7, "classical_barrier_to_nonradiative_capture_eV": 1.36, "emission_peak_if_radiative_eV": 2.46, "emission_width_at_300_K_eV": 0.67}}, "ground_state": {"method": "r²SCAN", "program": "our DFT code", "energy_above_hull_meV_per_atom": 0, "magnetic_order": "none"}, "notes_on_the_results": {"notes": ["Aligned by the mean electrostatic potential, HSE06's valence-band top lies 0.57 eV below r²SCAN's, and its conduction-band bottom 0.22 eV above r²SCAN's, whose gap is 4.29 eV with the supercell's settings. These values leave out spin–orbit coupling, which narrows the ground state's gap by 0.45 eV. Unless it is said below, a deep level stays put while those edges move, so its depth changes by that edge's shift.", "The level (+1/0) isn't settled, since if the localised hole comes out too deep, it comes out too near the valence band. The crossing (+1/−1) doesn't depend on that, and lies 0.76 eV above the valence-band top. At the level (0/−1) the hole is localised on a pair of O that were 2.65 Å apart. Its energy is taken from the orbital that it empties, in the distorted cell with that orbital filled, since r²SCAN would spread it out, and moves with the valence-band top from r²SCAN to HSE06.", "At a charge of −1, it has 4 O at 1.99 Å, where Bi had 4 O at 2.19 to 2.23 Å, and lies 0.6 Å off the site. At a charge of +1, it has 4 O at 1.95 to 2.00 Å, where Bi had 4 O at 2.19 to 2.23 Å, and lies 0.4 Å off the site, and two O have formed a bond of 1.57 Å. At a charge of 0 the defect has the localised hole. It is shared by two O, which close from 2.65 to 2.49 Å and hold 36% and 35% of its orbital.", "At a charge of 0 the defect can capture an electron from the conduction-band bottom, which frees 3.57 eV. The atoms then move, by 2.7 amu^½ Å in mass-weighted distance, and give 1.11 eV to phonons, so the emission peaks at 2.46 eV. Of that relaxation, 0.40 eV is the correction for the cell's size, mostly for the ions' polarisation beyond it. The motion and its forces are only those within the cell. By the forces that set off that motion, the phonons' mean energy is 59 meV, and so the Huang–Rhys factor is 19. That makes the band 0.60 eV wide at half its height in the cold, and 0.67 eV at 300 K. The two states' parabolas cross 1.4 eV up, which is the classical barrier to capture without light. Any error in HSE06's gap passes into these energies. Stiff modes rule the phonons' mean energy, so the Huang–Rhys factor is a lower bound. The electron is taken from its band's edge, though by this method it first traps itself in this crystal, by 0.45 eV, which would lower the zero-phonon line by as much. In our tests in GaN, this method's emission peaks were 0.15 to 0.9 eV too low.", "By this method a hole also traps itself in the perfect crystal, by 0.78 eV, so no more than the rest of its depth binds it to the defect.", "These numbers aren't settled, and are only for information. Counted from the valence-band top, the runs put the level (+1/0) at 0.01 eV.", "O₂ is taken as no richer than at 1000 K and 1 bar, and all else is at 0 K. With the Fermi level less than 1.35 eV below the conduction-band bottom its energy is below zero, so it would form until it had pushed the Fermi level back.", "The remaining notes are on the crystal's structure and ground state.", "The ground state's band edges weren't searched for again with spin–orbit coupling, so its gap with that may be too wide.", "Without spin–orbit coupling, a wide gap in r²SCAN of an oxide of Bi is typically within about 10% of the measured edge of absorption."]}, "run_times": {"this_property": ["Our DFT code, r²SCAN single point (40 atoms, 24 k-points): 18 s on 4 vCPUs (AMD EPYC).", "Our DFT code, HSE06 single point with band energies (40 atoms, 18 k-points, bands at 3 k-points): 3.0 min on 16 vCPUs (AMD EPYC).", "Our DFT code, r²SCAN single point with band energies (40 atoms, 54 k-points, bands at 4 k-points): 22 s on 16 vCPUs (Intel Xeon).", "Our DFT code, r²SCAN DFPT Γ-point phonons, permittivity and Born charges with their ground state (40 atoms, 24 k-points, further k-points of its own for the field's response): 3.3 min on 16 vCPUs (AMD EPYC).", "pydefect, finite-size charge corrections, 15 runs: 2 to 3 s each on 4 vCPUs, summing to 33 s.", "Its runs, timed or not, include those on the perfect crystal, and any on an element, but not those behind its hull of competing phases."]}}